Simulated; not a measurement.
{"formula": "MoCrRh2", "space_group": "I4/mmm", "property": "optical response and colour of a metal", "method": {"name": "r²SCAN", "program": "dft", "known_error": "In our tests on 21 metals, its reflectance near 633 nm missed the measured one by 4 percentage points in the median, but by 19 to 28 in copper, TiN and AuAl₂, and in an earlier test by 38 in VN."}, "notes": ["The spectrum is that of independent particles, without local fields or spin–orbit coupling. The free electrons' damping isn't calculated, but taken as 0.1 eV. The transitions between bands are smeared by 0.1 eV, and their lifetimes, which would smooth peaks and dips, are left out.", "A reflectance is a flat surface's at normal incidence, and the colour is that of its mirror reflection in daylight. They and ε are means over polarisations. The film is free-standing and has that mean ε, and the sunlight is AM1.5G. The sphere is far smaller than the wavelength, and a value for a range is a mean over photon energy. The dip is the lowest clear local minimum from 390 to 750 nm, and its place is only rough.", "These are the figures of the magnetic order that is given, and can change much with that order. The plasma energy and colour can be far off if the moments are false.", "The lowest plasmon is taken as the first energy at which ε₁ rises through zero with an ε₂ under 2, or under 5 if that zero is sharp. The strongest peak of energy loss can lie far higher. Over 8 eV ε₁ often grazes zero, so the plasmon can be many eV wide, and another zero could have counted. Its energy hasn't been tested against measurement.", "The remaining notes are on the crystal's structure and ground state.", "r²SCAN puts the magnetic metals Cr, Fe and Co too low in energy beside many of their compounds, so one that has been made can seem unstable, most of all where that element is among its competing phases.", "r²SCAN can give a metal moments that are too large, or that the real one lacks, and can choose the wrong order."], "structure": {"cell": {"a": 3.835, "c": 7.577}, "sites": [["Mo", "2a", 0, 0, 0], ["Cr", "2b", 0, 0, 0.5], ["Rh", "4d", 0, 0.5, 0.25]], "relaxed_in": "r²SCAN", "starting_structure": "a calculated one from the Alexandria database"}, "values": {"unscreened_plasma_energy_of_free_electrons_eV": 5.08, "least_unscreened_plasma_energy_over_polarisations_eV": 4.58, "polarisation_of_plasmon_and_onset": "across c", "lowest_plasmon_eV": 9.71, "interband_onset_eV": null, "reflectance_percent": {"450 nm": 67, "550 nm": 66, "633 nm": 62, "650 nm": 62}, "permittivity_at_633_nm": {"ε1": 6.8, "ε2": 43}, "dip_in_reflectance": {"wavelength_nm": 670, "reflectance_percent": 61}, "interband_ε2": {"0.5 eV": 101, "0.75 eV": 50, "1 eV": 52, "1.25 eV": 49, "1.5 eV": 42, "2 eV": 43, "3 eV": 30, "5 eV": 9.1}, "colour_CIELAB": {"L*": 85, "a*": -2, "b*": -2, "C*": 2}, "sunlight_absorbed_by_an_opaque_piece_percent": 33, "daylight_through_a_10_nm_film_percent": 8, "width_of_hyperbolic_range_eV": 0.0, "absorption_of_a_small_sphere_in_water_um2_per_um3": {"400 to 700 nm": 6.8, "700 to 1350 nm": 3.1}, "mean_interband_ε2_from_800_to_2500_nm": 54}, "ground_state": {"method": "r²SCAN", "program": "dft", "energy_above_hull_meV_per_atom": 80, "magnetic_order": "antiferromagnetic"}, "notes_on_the_results": {"notes": ["The free electrons' plasma energy is 5.08 eV (5.3 across c and 4.6 along c). The plasmon is given for light polarised across c, where the crystal conducts best. That polarisation's ε₁ first rises through zero at 0.82 eV, but with an ε₂ of 48 that is too damped to count as a plasmon. The lowest zero that is sharp, or has little loss, is the plasmon at 9.71 eV.", "For light polarised across c, the ε₂ of the transitions between bands is already over 1 at 0.3 eV, the lowest energy that is looked at, so no onset is given. A clear window, in which it stays under 1 just above the plasmon, is looked for only where the plasmon lies under 5 eV.", "At 633 nm, by axis, ε is 5.6 + 50i across c and 9.1 + 28i along c. Depending on the polarisation, it reflects 66% across c and 55% along c, a contrast of 10 points by the unrounded values.", "The absorption of a small sphere of it in water has no strong, clear peak between 0.5 and 5 eV, but rises to 45 μm² per μm³ by 5 eV. The sphere's plasmon needs ε₁ near −3.5 and a small ε₂.", "From 0.83 eV to 1.57 eV, ε₁ is negative for one polarisation and positive for another, and that is the widest of several such stretches. But to count as hyperbolic it has to be larger in size than ε₂ in both, and no such range is 0.05 eV wide. Within that stretch it comes nearest at 1.08 eV, where ε is 15 + 54i across c and −25 + 54i along c."]}, "run_times": {"this_property": ["r²SCAN single point with independent-particle optics (8 atoms, 810 k-points, 405-point k-mesh for the optics, 139 bands, k·p interpolation between the k-points, spin-polarised): 1.9 min on 4 vCPUs (AMD EPYC)."]}}